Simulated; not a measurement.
{"fragment": "RhO(CH2CHCHCH2)", "formula": "RhC4H6O", "face": "Rh(211)", "about": "Part of a network of reactions for the thermal atomic layer deposition of Rh on itself. The slab was cut from the crystal at rev-vdW-DF2's lattice (a = 3.811 Å), and is 8.4 Å thick, with its lowest 50% of atoms held. It has (111) terraces three atoms wide, between (100) steps. In rev-vdW-DF2's tests of this slab with Cl, CO and an adatom, a finer k-mesh than the energies' moved an energy of adsorption by up to 0.02 eV (1.3%), a wider cell (where the site was the same) by 0.006 eV (0.4%), and more held layers by 0.03 eV (1.7%), where the percentages are of those energies' mean size. The clean slab has no moment in rev-vdW-DF2, but r²SCAN+rVV10 has a magnetic state that is 2 meV an atom lower, which isn't used.", "method": "Plane-wave PAW DFT. rev-vdW-DF2 made the structures and vibrations, from starts that learned potentials proposed, and r²SCAN+rVV10, optB88-vdW and RPBE are single points on those structures. optB88-vdW is close kin to rev-vdW-DF2, so their agreement shows little, and RPBE has no dispersion, so it binds large fragments too weakly. A star marks what is adsorbed. Each fragment is alone in its cell on a clean face, where a film that grows is crowded and rough. Energies are electronic, with no zero-point energy unless they say so. The slab is Rh72, with its lowest 36 atoms held, in a cell of 1.07 nm² by 25 Å, with a dipole correction. Its k-mesh is 2×2 shifted for structures and 3×3 for energies, which are extrapolated from a Gaussian smearing of 0.2 eV. Each energy had a search for lower electronic states. rev-vdW-DF2's also tested for a magnet, and the other methods have spin only where it found one. Free molecules and solids were relaxed in rev-vdW-DF2 too, in cells and meshes of their own, and each method has one cutoff for them and the slab. Atoms count as bonded within 1.22 times the sum of their covalent radii plus 0.1 Å, and hollows of different stacking aren't told apart. Wavenumbers are with the slab held still, so by the reduced mass the stretch of a bond to one of its atoms is too low, by up to about half where that atom is much the lighter.", "search": "The learned potential PET-MAD relaxed 112 starts, which were made by docking it at random sites. It then tried 96 changes to the lowest. Another learned potential relaxed 144 more starts. DFT relaxed 6 of the proposed structures. Its state came from none of those searches' starts, but from a second search or a saddle's descent.", "known_errors": ["Against 9 binding energies of H, O and small molecules on Ru, Rh and Ir, derived from measurements, the mean absolute error was 0.33 eV (29% of the mean size) in rev-vdW-DF2, 0.49 (43%) in r²SCAN+rVV10, 0.33 (29%) in optB88-vdW and 0.29 (25%) in RPBE. In rev-vdW-DF2, all of them were too strong. RPBE's error is mostly that of NH₃ and two alkanes, which it binds too weakly or not at all. In rev-vdW-DF2, 7 differences between them of over 0.2 eV (0.61 on average) were 25% off, and 100% had the right sign. So rev-vdW-DF2 missed our pass mark (0.2 eV and 25%, with differences under 50% off and 85% right in sign). Trends between faces are barely tested. No measured case had a halogen, a precursor or a large ligand, or was on Mo or a compound.", "In all 26 whole reactions that were checked against tabulated enthalpies (of metal halides, carbonyls and RuO₄), all four methods put the way from the gaseous precursor to the film too far uphill, by a mean 1.6 to 1.9 eV a molecule (47% to 57% of the mean size). Their spread doesn't show this error, and how it's shared among the steps is unknown.", "A random 75 early fragments were searched again, about three times as hard and from another seed. In rev-vdW-DF2 that found a state over 0.1 eV lower (3% of a mean formation energy) in 6 of them, by at most 0.8 eV. The larger ones among them had had about 50 to 65 starts on PET-MAD, where later ones have 112."], "first_starts_that_became_something_else_on_PET-MAD": {"Rh(CH2CHCHCH2)* + O*": 5, "RhO(CH2CHCHCH)* + H*": 1, "RhHO(CH2CHCCH2)*": 1}, "formation_energy_eV": {"reaction": "Rh(solid) + 4 CH4(g) + H2O(g) → RhO(CH2CHCHCH2)* + 6 H2(g)", "rev-vdW-DF2": 2.68, "r²SCAN+rVV10": 2.82, "optB88-vdW": 2.66, "RPBE": 4.58, "range": "1.92 eV, 60% of their mean size (0.16 eV without RPBE)", "signs": "agree"}, "in_rev-vdW-DF2": {"bonded": "Rh to 5 Rh; C to 1 Rh (×4); O to 2 Rh", "bonds_to_the_slab_Å": {"Rh1–Rh(s)": [2.59, 2.6, 2.62, 2.63, 2.65], "C2–Rh(s)": [2.17], "C5–Rh(s)": [2.16], "C7–Rh(s)": [2.21], "C9–Rh(s)": [2.09], "O12–Rh(s)": [2.0, 2.01]}, "own_bonds_Å": {"Rh1–C2": 2.39, "C2–C5": 1.49, "C5–C7": 1.43, "C7–C9": 1.46, "Rh1–O12": 1.99}, "bader_charge_e": -0.7, "bader_charges_e": {"Rh1": 0.32, "C2": -0.17, "C5": -0.07, "C7": -0.08, "C9": -0.12, "O12": -0.77}, "work_function_eV": {"clean": 5.15, "with_it": 4.73}, "d_band_centre_of_the_bonded_atoms_when_clean_eV": -1.71, "largest_move_of_a_slab_atom_Å": 0.22, "wavenumbers_cm-1": "86 97 111 142 155 161 300 325 340 358 366 438 512 519 525 616 684 768 835 882 942 989 1024 1091 1163 1171 1317 1345 1397 1405 2604 2933 2966 3018 3038 3043", "poses_and_their_eV_above_it_on_the_structures_mesh": [["Rh to 5 Rh; C to 1 Rh (×4); O to 2 Rh", 0.0], ["Rh to 5 Rh; C to 1 Rh (×4); O to 2 Rh", 0.06], ["Rh to 5 Rh; C to 1 Rh (×2); C to 2 Rh; H to 1 Rh; O to 2 Rh", 0.09], ["Rh to 5 Rh; C to 1 Rh (×2); C to 2 Rh; O to 2 Rh", 0.2], ["Rh to 5 Rh; C to 1 Rh (×2); O to 2 Rh", 0.24], ["Rh to 5 Rh; C to 1 Rh (×3); O to 2 Rh", 0.38]], "structure_Å": "Rh1 0.00 0.00 0.80; C2 1.63 1.52 1.66; H3 0.89 2.20 2.11; H4 1.51 0.48 2.08; C5 3.03 1.94 1.93; H6 3.71 1.17 2.32; C7 3.40 3.31 2.09; H8 4.40 3.53 2.47; C9 2.44 4.41 2.03; H10 1.48 4.25 2.53; H11 2.87 5.40 2.25; O12 -1.15 -1.44 1.54; Rh(s) -0.96 0.97 -1.42; Rh(s) 1.18 -0.78 -1.41; Rh(s) 1.46 1.75 -0.50; Rh(s) -0.28 -2.54 0.11; Rh(s) -2.36 -0.80 0.09; Rh(s) 3.88 2.59 0.06; Rh(s) 1.81 4.34 0.04"}, "run_times": ["a search for a fragment's poses with the learned potential PET-MAD (84 atoms): 682 s on 16 vCPUs (AMD EPYC).", "relaxations with a learned potential, and not DFT (84 atoms): 26 s on one shared H100.", "rev-vdW-DF2 relaxation of a slab, 7 runs (72 to 84 atoms): 34 to 359 s each on 16 vCPUs (AMD EPYC, Intel Xeon).", "rev-vdW-DF2 single point on a slab, with a search for lower electronic states, 3 runs (72 to 84 atoms): 25 to 486 s each on 16 vCPUs (AMD EPYC).", "r²SCAN+rVV10 single point on a slab, with a search for lower electronic states, 2 runs (72 to 84 atoms): 122 to 592 s each on 16 vCPUs (AMD EPYC, Intel Xeon).", "optB88-vdW single point on a slab, with a search for lower electronic states, 2 runs (72 to 84 atoms): 38 to 71 s each on 16 vCPUs (AMD EPYC).", "RPBE single point on a slab, with a search for lower electronic states, 2 runs (72 to 84 atoms): 29 to 53 s each on 16 vCPUs (AMD EPYC, Intel Xeon).", "rev-vdW-DF2 force constants of an adsorbate by finite differences in the DFT code, 2 runs (84 atoms): 619 to 782 s each on 16 vCPUs (AMD EPYC, Intel Xeon)."]}